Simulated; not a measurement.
{"formula": "Ti2MoGe2", "space_group": "P4/mbm", "property": "plasma frequency and Fermi velocity", "method": {"name": "r²SCAN", "program": "The DFT code and BoltzTraP2 26.3.1", "known_error": "In our tests on 28 metals, its plasma frequencies missed the measured ones by 13% in the median and were mostly too high, most of all in the magnets Fe and FeSn, at 1.7 and 2.6 times the measured."}, "notes": ["BoltzTraP2 interpolated the bands from 140 irreducible k-points. The sums over the Fermi surface are at 300 K, without spin–orbit coupling. The plasma frequency is Drude's, unscreened. All electrons are taken to have one mean free path λ, which isn't calculated. Correlations that make electrons heavier are left out."], "values": {"plasma_frequency_eV": 2.2, "rms_fermi_velocity_1e5_m_per_s": 2.99, "resistivity_times_mean_free_path_1e-16_ohm_m2": 32.1, "lowest_plasma_frequency_eV": 2.18, "highest_plasma_frequency_eV": 2.22, "resistivity_times_mean_free_path_along_best_axis_1e-16_ohm_m2": 30.3, "resistivity_times_mean_free_path_along_worst_axis_1e-16_ohm_m2": 33.1}, "structure": {"cell": {"a": 6.64, "c": 3.528}, "sites": [["Ti", "4g", 0.1708, 0.6708, 0], ["Mo", "2b", 0, 0, 0.5], ["Ge", "4h", 0.3674, 0.8674, 0.5]], "relaxed_in": "r²SCAN", "starting_structure": "a calculated one from the Open Quantum Materials Database"}, "ground_state": {"method": "r²SCAN", "program": "dft", "energy_above_hull_meV_per_atom": 0, "magnetic_order": "none"}, "notes_on_the_results": {"notes": ["The plasma frequency is 2.18 eV in the ab plane and 2.22 along c, with a root mean square of 2.20. On their own k-mesh, these sums have 0.32 states per eV and atom at the Fermi level.", "The resistivity times λ is 33.1 × 10⁻¹⁶ Ω m² in the ab plane and 30.3 along c, with a harmonic mean of 32.1."]}, "run_times": {"this_property": ["r²SCAN single point with band energies (10 atoms, 300 k-points, bands at 60 k-points): 20 s on 4 vCPUs (AMD EPYC).", "r²SCAN single point with band energies, 2 runs (10 atoms, 300 k-points): 9 s (bands at 140 k-points) and 17 s (bands at 320 k-points) on 16 vCPUs (AMD EPYC).", "BoltzTraP2, band interpolation and Boltzmann transport, 2 runs (10 atoms, 7 bands): 3 s (60 irreducible k-points) and 3 s (140 irreducible k-points) on 4 vCPUs (Intel Xeon).", "Together these used 8.7 vCPU-minutes."]}}